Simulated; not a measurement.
{"formula": "AgHg2InTe4", "space_group": "I-42m", "property": "effective masses", "method": {"name": "r²SCAN+rVV10 without spin–orbit coupling or phonons, as the bare bands' conductivity masses, averaged over each edge's carriers at 300 K", "program": "The DFT code and BoltzTraP2 26.3.1", "known_error": "Our tests don't cover masses that fail their checks, or that are from a gap under 0.1 eV."}, "notes": ["Carrier masses, by BoltzTraP2 on the DFT code's bands in r²SCAN+rVV10 without spin–orbit coupling, whose gap is 0.05 eV. They are averaged over the carriers in all of a band edge's valleys at 300 K, with one relaxation time. The figures in these notes are only a guide, and aren't given as values.", "The remaining notes are on the crystal's structure and ground state.", "r²SCAN+rVV10 puts Cu's and Ag's filled d levels too high, so such a compound's gap is typically 0.6 to 1.1 eV too narrow, and can close."], "caution": "Some of these results are doubtful; see the notes after them.", "values": {"electron_mass_mₑ": null, "hole_mass_mₑ": null}, "structure": {"cell": {"a": 6.501, "c": 12.904}, "sites": [["Ag", "2a", 0, 0, 0], ["Hg", "4d", 0, 0.5, 0.25], ["In", "2b", 0, 0, 0.5], ["Te", "8i", 0.2475, 0.2475, 0.1223]], "relaxed_in": "r²SCAN+rVV10", "starting_structure": "a calculated one, made by putting other elements into a structure from the Materials Project or the Crystallography Open Database and relaxing it with the learned potential PET-OMat"}, "ground_state": {"method": "r²SCAN+rVV10", "program": "dft", "energy_above_hull_meV_per_atom": 1, "magnetic_order": "none"}, "notes_on_the_results": {"notes": ["Electrons, whose edge lies at Γ: 0.021 mₑ in the ab plane and 0.019 along c, with a harmonic mean of 0.020. Their density-of-states mass, with all bands and valleys, is 0.016 mₑ. At the edge's own wavevector, the next band lies 2.07 eV higher. Among the states within 0.1 eV of the edge, that vertical distance falls to about 1.97 eV.", "Holes, whose edge lies at Γ: 0.51 mₑ in the ab plane and 0.49 along c, with a harmonic mean of 0.50. Their density-of-states mass, with all bands and valleys, is 0.85 mₑ. At the edge's own wavevector, the next band lies 0.04 eV lower. Among the states within 0.1 eV of the edge, that vertical distance falls to zero.", "With a gap under 0.1 eV the masses are unsure, since a slight error in the levels could close it, or change a light mass greatly."]}, "run_times": {"this_property": ["r²SCAN+rVV10 single point with band energies (8 atoms, 200 k-points, bands at 27 k-points): 39 s on 4 vCPUs (AMD EPYC).", "r²SCAN+rVV10 single point with band energies, 5 runs (8 atoms, 200 k-points): from 21 s (bands at 96 k-points) to 69 s (bands at 320 k-points) on 16 vCPUs, summing to 3.7 min.", "BoltzTraP2, band interpolation and Boltzmann transport (8 atoms, 4 bands, 582 irreducible k-points): 11 s on 4 vCPUs (AMD EPYC).", "Together these used 62 vCPU-minutes."]}}